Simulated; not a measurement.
{"formula": "CsHSO4", "space_group": "P2_1/c", "property": "lattice thermal conductivity", "of": {"temperature_K": 300}, "method": {"name": "the phonons' Boltzmann equation with three-phonon, four-phonon and isotope scattering, and wave-like tunnelling between branches, on forces from r²SCAN", "program": "The DFT code, phono3py 4.13 and FourPhonon 1.3, with our own scripts for the force constants", "known_error": "In our tests near 300 K, some in PBEsol, crystals that were too anharmonic for this method or had imaginary modes came out at 0.3 to 4 times the measured value."}, "notes": ["Wavevectors q are in the reciprocal axes of the conventional cell.", "The remaining notes are on the crystal's structure and ground state.", "The gap in r²SCAN is typically 20 to 30% too narrow, by our tests."], "caution": "Some of these results are doubtful; see the notes after them.", "values": {"conductivity_W_per_m_K": null}, "structure": {"cell": {"a": 7.783, "b": 8.172, "c": 7.732, "beta": 110.61}, "sites": [["Cs", "4e", 0.2147, 0.1292, 0.2088], ["H", "4e", 0.3701, 0.7049, 0.9529], ["S", "4e", 0.2479, 0.6316, 0.2216], ["O", "4e", 0.1025, 0.7507, 0.142], ["O", "4e", 0.1951, 0.0014, 0.8167], ["O", "4e", 0.3323, 0.5729, 0.0901], ["O", "4e", 0.4134, 0.727, 0.368]], "relaxed_in": "r²SCAN", "starting_structure": "a measured one from the Crystallography Open Database"}, "ground_state": {"method": "r²SCAN", "program": "dft", "energy_above_hull_meV_per_atom": 0, "magnetic_order": "none"}, "notes_on_the_results": {"notes": ["The conductivity isn't settled, since the calculation gives its phonons a mean width of 46.0% of their frequencies, counting none as over 100%, which is too wide for the method, whose limit is 8%. That width may be the method's error, since the crystal has stiff bonds, with phonons up to 3037 cm⁻¹, and where such bonds swing, as in a molecular ion, this method can overstate four-phonon scattering. Without four-phonon scattering, whose calculated rates are unsure once they are so high, the mean width would be 4.7%. The fitted force constants give no imaginary phonon.", "The solution itself came to 0.89 W/(m K), as a mean over directions. That and the figures below may be far off, and count as no values. In our tests, crystals that were too anharmonic mostly came out at 0.4 to 0.9 times their measured conductivities, but CuI at 4 times. The force constants were fitted to the forces in 70 randomly displaced supercells, with Born charges found by perturbation theory with r²SCAN.", "By direction, the solution came to 0.85 W/(m K) along a, 0.90 along b and 1.07 along c, and its principal values are 0.63, 0.90 and 1.14. The lowest lies 21° from the normal to b and c.", "The heat capacity is 1.55 MJ/(m³ K). In displacements as large as classical thermal motion's, the cubic forces are 15% of the harmonic ones. The strongest bonds set that figure, which says little of a loosely held atom. Over all the modes, most of which carry little heat, the phonons' widths are on average 46.0% of their frequencies, and would be 4.7% without four-phonon scattering. Four-phonon collisions make 59% of the scattering of those that carry the heat.", "Half of the heat is carried by phonons below 25 cm⁻¹, and nine tenths below 438, in a spectrum that reaches 3037 and whose widest gap runs from 1347 to 2934. Half is carried by free paths of over 2.2 nm, in modes that hold 0.74% of the heat capacity. Half is carried by phonons that are faster than 1.4 km/s, and half by those that live longer than 1.7 ps. These medians follow whichever modes still carry the heat, so more scattering can raise them.", "By frequency, in steps of 50 cm⁻¹ from zero, the shares of the heat are 70, 5, 1, 1, 0, 0, 0, 0, 17 and 3%, with 4% above 500. By branch, counted from the lowest at each wavevector, the first 6 carry 19, 31, 17, 2, 1 and 1%, and the other 78 together 30%.", "These are the 8 modes with the largest shares of the heat on this mesh of 245 wavevectors, each with its number of equivalent wavevectors, its frequency, speed and lifetime, and their joint share: branch 2 at q = (1/7, 0, 0), ×2, 10 cm⁻¹, 1.4 km/s, 20 ps, 4.8%; branch 1 at q = (1/7, 0, 0), ×2, 9 cm⁻¹, 1.4 km/s, 14 ps, 3.3%; branch 2 at q = (0, 1/5, 0), ×2, 15 cm⁻¹, 1.8 km/s, 6.1 ps, 3.2%; branch 3 at q = (0, 1/5, 0), ×2, 25 cm⁻¹, 2.8 km/s, 2.4 ps, 3.1%; branch 3 at q = (1/7, 0, −1/7), ×2, 23 cm⁻¹, 3.0 km/s, 2.7 ps, 3.0%; branch 2 at q = (0, 0, 1/7), ×2, 11 cm⁻¹, 1.7 km/s, 8.2 ps, 2.9%; branch 3 at q = (1/7, 0, 0), ×2, 21 cm⁻¹, 3.3 km/s, 1.8 ps, 2.3%; branch 2 at q = (1/7, 1/5, 0), ×4, 19 cm⁻¹, 1.7 km/s, 2.5 ps, 1.9%. The modes nearest Γ also stand for the longer waves that the mesh misses, so their shares, and those of the lowest frequencies, depend on the mesh. The four-phonon rates are sampled at random, so the lifetime and share of a mode that is scattered mostly that way can be far off.", "It would be 30% higher without four-phonon scattering, the same with one isotope of each element, and the same by relaxation times, which treat every collision as resisting the flow. Tunnelling between modes gives 89% of it, or 0.79 W/(m K), which is left out of the shares of the heat above. In grains of 100 nm, whose walls scatter every phonon, it is 0.88 W/(m K), or 99% as much. That includes 0.79 W/(m K) of tunnelling, which was calculated again with the walls' scattering added to the modes' widths. Of the heat in those grains, tunnelling aside, half is carried below 27 cm⁻¹ and nine tenths below 443, and the lowest three branches carry 65%. With tunnelling, the conductivity within such a grain is 0.85 W/(m K) along a, 0.90 along b and 1.07 along c. Tunnelling isn't calculated again for the mean values without four-phonon scattering and with one isotope of each element, but is held at 0.79 W/(m K).", "By the fitted force constants, the lowest optical mode at Γ is 41 cm⁻¹, moving the atoms mostly along a, with 73% of its kinetic energy on Cs and 17% on O; and the lowest mode of the waves that double the cell, at q = (1/2, 0, 0), is 22 cm⁻¹, moving the atoms mostly along c, with 59% of its kinetic energy on Cs, 27% on O and 14% on S. Under 40 cm⁻¹ the fit can be off by tens of cm⁻¹, and can hide a weak instability. A mode can be low because its atoms are heavy, so these shares needn't show which atom is held most loosely.", "At 300 K its phonons are strongly damped. Heat then also shifts their frequencies, which is left out, and can change the value by a third or more. The widths and the four-phonon share may be too high, and the conductivity too low, since the crystal has stiff bonds, with phonons up to 3037 cm⁻¹, and where such bonds swing, as in a molecular ion, this method can overstate four-phonon scattering. Hydrogen's zero-point motion is large, and its effect on the force constants is left out. In our test, r²SCAN gave LiH 1.5 times its measured conductivity, and NaH 3 times a pressed pellet's.", "A separate calculation of its harmonic spectrum, by frozen waves, found no imaginary mode at its own wavevectors."]}, "run_times": {"this_property": ["Drawing of randomly displaced supercells: 2 s on 4 vCPUs (AMD EPYC).", "r²SCAN single point, 72 runs: from 8 s (84 atoms, 4 k-points) to 25 s (140 atoms, 4 k-points) on 16 vCPUs (AMD EPYC), summing to 16 min.", "r²SCAN single point, 2 runs (112 atoms, 1 k-point): 21 to 22 s each on 4 vCPUs (AMD EPYC).", "r²SCAN DFPT permittivity and Born charges with their ground state (28 atoms, 3×3×3 k-mesh, further k-points of its own for the field's response): 22 s on 16 vCPUs (AMD EPYC).", "phono3py and FourPhonon, phonon Boltzmann transport with three-phonon scattering and randomly sampled four-phonon processes, after a fit of force constants to given forces (28 atoms, 245 three-phonon q-points): 9.7 min on 16 vCPUs (AMD EPYC).", "Together these used 7.1 vCPU-hours."]}}